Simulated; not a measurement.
{"formula": "LaPS4", "space_group": "P2_1/m", "property": "band gap", "method": {"name": "HSE06, without phonons or spin–orbit coupling, but for the values that name the coupling", "program": "dft", "known_error": "In our tests on 150 semiconductors to which it gave 1 to 4 eV, HSE06 missed the measured gap by 0.3 eV on average, and was up to about 1 eV too narrow in ionic ones."}, "notes": ["HSE06's band edges were sought on its k-mesh, at points where the ground state's bands lie at or near their edges, and where its own levels pointed to a narrower gap. So a place that symmetry doesn't fix is usually taken from those bands, and is only rough.", "Coordinates of k are in the reciprocal axes of the conventional cell."], "caution": "The crystal's structure or ground state is in some doubt; see the notes after the results.", "values": {"band_gap_eV": 2.42, "gap_type": "indirect, but nearly direct", "valence_top_at": "near k = (0.53, 0, −0.44)", "conduction_bottom_at": "zone-boundary point k = (0.5, 0, −0.5)", "least_direct_gap_eV": 2.43, "least_direct_gap_at": "zone-boundary point k = (0.5, 0, −0.5)", "band_gap_with_spin_orbit_eV": 2.42}, "structure": {"cell": {"a": 5.755, "b": 8.884, "c": 5.893, "beta": 100.14}, "sites": [["La", "2e", 0.1273, 0.25, 0.1904], ["P", "2e", 0.6116, 0.25, 0.6927], ["S", "2e", 0.2583, 0.25, 0.6953], ["S", "2e", 0.6497, 0.25, 0.3577], ["S", "4f", 0.2252, 0.5731, 0.1209]], "relaxed_in": "r²SCAN+rVV10", "starting_structure": "a calculated one from the Alexandria database"}, "ground_state": {"method": "r²SCAN+rVV10", "program": "dft", "energy_above_hull_meV_per_atom": 76, "band_gap_eV": 1.73, "magnetic_order": "none"}, "notes_on_the_results": {"notes": ["At their nearest, the two edges' k-points lie 0.08 Å⁻¹ apart.", "Spin–orbit coupling doesn't change the gap in r²SCAN on this structure, and so is taken not to change HSE06's.", "The remaining notes are on the crystal's structure and ground state.", "The crystal lies 76 meV per atom above another structure of this formula, one from the Materials Project in space group I4_1/acd."]}, "run_times": {"this_property": ["HSE06 single point with band energies (12 atoms, 45 k-points, bands at 6 k-points): 12 s on 16 vCPUs (AMD EPYC).", "r²SCAN single point, 2 runs (12 atoms): 7 s (36 k-points) and 24 s (150 k-points) on 4 vCPUs.", "r²SCAN single point with band energies (12 atoms, 36 k-points, bands at 95 k-points): 25 s on 16 vCPUs (Intel Xeon).", "r²SCAN single point with band energies, 2 runs (12 atoms, 36 k-points): 18 s (bands at 25 k-points) and 21 s (bands at 31 k-points) on 4 vCPUs (Intel Xeon).", "r²SCAN+SOC single point with band energies (12 atoms, 36 k-points, with a search for the band edges over many further k-points): 30 s on 16 vCPUs (Intel Xeon).", "Together these used 23 vCPU-minutes.", "Of these, the runs added for a study of the band edges with spin–orbit coupling (methods run: r²SCAN, r²SCAN+SOC) used 19 vCPU-minutes.", "A calculation may also rest on runs that weren't added for it."]}}